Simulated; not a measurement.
{"formula": "PtIrSe4", "space_group": "P2/m", "property": "plasma frequency and Fermi velocity", "method": {"name": "r²SCAN+rVV10", "program": "The DFT code and BoltzTraP2 26.3.1", "known_error": "In our tests on 28 metals, its plasma frequencies missed the measured ones by 13% in the median and were mostly too high, most of all in the magnets Fe and FeSn, at 1.7 and 2.6 times the measured."}, "notes": ["BoltzTraP2 interpolated the bands from 1179 irreducible k-points. The sums over the Fermi surface are at 300 K, without spin–orbit coupling. The plasma frequency is Drude's, unscreened. All electrons are taken to have one mean free path λ, which isn't calculated. Correlations that make electrons heavier are left out."], "values": {"plasma_frequency_eV": 3.69, "rms_fermi_velocity_1e5_m_per_s": 6.45, "resistivity_times_mean_free_path_1e-16_ohm_m2": 24.2, "lowest_plasma_frequency_eV": 2.95, "highest_plasma_frequency_eV": 4.04, "resistivity_times_mean_free_path_along_best_axis_1e-16_ohm_m2": 20.4, "resistivity_times_mean_free_path_along_worst_axis_1e-16_ohm_m2": 35.5}, "structure": {"cell": {"a": 5.039, "b": 3.72, "c": 6.437, "beta": 90.45}, "sites": [["Pt", "1a", 0, 0, 0], ["Ir", "1f", 0, 0.5, 0.5], ["Se", "2m", 0.2549, 0, 0.3407], ["Se", "2n", 0.2528, 0.5, 0.8311]], "relaxed_in": "r²SCAN+rVV10", "starting_structure": "a calculated one from the Alexandria database"}, "ground_state": {"method": "r²SCAN+rVV10", "program": "dft", "energy_above_hull_meV_per_atom": 20, "magnetic_order": "none"}, "notes_on_the_results": {"notes": ["The plasma frequency is 4.04 eV along b, 3.97 along c and 2.95 along a, with a root mean square of 3.69. On their own k-mesh, these sums have 0.25 states per eV and atom at the Fermi level.", "The resistivity times λ is 20.4 × 10⁻¹⁶ Ω m² along b, 21.4 at 5° from c and 35.5 at 5° from the normal to the bc plane, with a harmonic mean of 24.2."]}, "run_times": {"this_property": ["r²SCAN+rVV10 single point with band energies, 5 runs (6 atoms, 336 k-points): from 9 s (bands at 180 k-points) to 17 s (bands at 1,179 k-points) on 16 vCPUs (AMD EPYC), summing to 61 s.", "BoltzTraP2, band interpolation and Boltzmann transport, 3 runs (6 atoms): from 3 s (2 bands, 180 irreducible k-points) to 8 s (3 bands, 1,179 irreducible k-points) on 4 vCPUs (AMD EPYC), summing to 15 s.", "Together these used 17 vCPU-minutes."]}}